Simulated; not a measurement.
{"formula": "La6RhIr2", "space_group": "C2/c", "property": "relaxed structure and formation energy", "method": {"name": "r²SCAN", "program": "our DFT code", "known_error": "On alloys and other crystals with few anions or none in our tests, it missed measured formation enthalpies by 0.05 eV per atom and volumes by 1.5% on average. Its competing phases and elements may have used any of our builds. Put on one zero, their energies agreed within 0.13 meV per atom in nine of ten, but about one magnetic run in fifty ended in another state."}, "notes": ["A learned potential took the relaxation's first steps, and DFT finished it. No distortion of lower symmetry was looked for, except any that an order of spins or orbitals brings, so the crystal may be unstable against one.", "The values with spin–orbit coupling rest on a further run, with no atom moved. All the others leave it out. In our tests on six compounds, our DFT code and VASP differed by 0.01 eV per atom on average in the coupling's effect on the formation energy.", "The hull is built from a list of measured and predicted phases of these elements, in the same method. Most of those were relaxed by a learned potential and then loosely by DFT, which in a few left the potential's cell as it was.", "In our tests the cohesive energies of 22 transition metals missed by 0.4 eV per atom on average, and a compound carries its elements' errors in proportion.", "The states at the Fermi level are averaged over about 0.1 eV.", "A label such as La1 counts that element's sites, in the structure's order.", "The formation energy is relative to double hcp La, fcc Rh and fcc Ir.", "Our list of phases has no other structure of this formula, so none was compared."], "structure": {"cell": {"a": 13.502, "b": 12.575, "c": 7.185, "beta": 101.71}, "sites": [["La", "8f", 0.1209, 0.0814, 0.1244], ["La", "8f", 0.1285, 0.2582, 0.617], ["La", "8f", 0.131, 0.4329, 0.1272], ["Rh", "4e", 0, 0.6004, 0.25], ["Ir", "8f", 0.2329, 0.0853, 0.4956]], "relaxed_in": "r²SCAN", "before_relaxation": {"source": "a calculated one from the Alexandria database", "space_group": "C2/c", "cell": {"a": 13.577, "b": 12.556, "c": 7.205, "beta": 101.59}, "sites": [["La", "8f", 0.1221, 0.0806, 0.1251], ["La", "8f", 0.129, 0.2571, 0.6195], ["La", "8f", 0.13, 0.4314, 0.1274], ["Rh", "4e", 0, 0.5985, 0.25], ["Ir", "8f", 0.2349, 0.0851, 0.4951]]}}, "values": {"formation_energy_eV_per_atom": -0.633, "energy_above_hull_meV_per_atom": 29, "cohesive_energy_eV_per_atom": 5.44, "band_gap_eV": 0.0, "states_at_fermi_level_per_eV_per_atom": 0.75, "unenhanced_sommerfeld_coefficient_mJ_per_K2_per_mol_of_atoms": 1.76, "density_g_per_cm3": 7.34, "volume_Å3_per_atom": 33.18, "magnetic_order": "none", "formation_energy_with_spin_orbit_eV_per_atom": -0.614, "band_gap_with_spin_orbit_eV": 0.0, "states_at_fermi_level_with_spin_orbit_per_eV_per_atom": 0.75, "dimensions_of_bonding": 3, "is_polar": false, "nearest_neighbours_Å": {"La–Ir": 2.79, "La–Rh": 2.79}, "neighbours": {"La1": "2 Ir at 2.79 and 2.85 Å (96° apart) and 11 La at 3.93 to 4.29 Å", "La2": "1 Rh at 2.79 Å, 2 Ir at 2.82 and 2.94 Å and 4 La at 3.89 to 4.11 Å", "La3": "2 Ir at 2.91 and 2.96 Å, 2 Rh at 2.95 and 3.00 Å and 11 La at 3.89 to 4.27 Å", "Rh": "6 La (2 at 2.79, 2 at 2.95 and 2 at 3.00 Å) [octahedron, angles 84 to 101°]", "Ir": "6 La at 2.79 to 2.96 Å [octahedron, angles 83 to 98°]"}, "lowest_mixture_of_other_formulas": [{"formula": "La7Ir3", "space_group": "P6_3mc", "share_of_atoms": 0.37, "formation_energy_eV_per_atom": -0.635, "structure_is_from": "the Materials Project"}, {"formula": "La2Ir", "space_group": "Pnma", "share_of_atoms": 0.333, "formation_energy_eV_per_atom": -0.685, "structure_is_from": "Alexandria"}, {"formula": "La5Rh3", "space_group": "P-1", "share_of_atoms": 0.296, "formation_energy_eV_per_atom": -0.67, "structure_is_from": "Alexandria"}], "energy_above_that_mixture_meV_per_atom": 29}, "notes_on_the_results": {"notes": ["No lower state came from starting with parallel spins."]}, "run_times": {"relaxation_and_ground_state": ["The learned potential PET-MAD, first guess at the structure, which DFT may not use (18 atoms): 14 s on 4 vCPUs (Intel Xeon).", "Our DFT code, r²SCAN single point, 5 runs (18 atoms): from 10 s (60 k-points, light settings) to 44 s (60 k-points, spin-polarised, light settings) on 16 vCPUs (AMD EPYC), summing to 2.2 min.", "Our DFT code, r²SCAN relaxation (18 atoms, 75 k-points, 6 steps): 26 s on 16 vCPUs (AMD EPYC).", "Our DFT code, r²SCAN single point with band energies (18 atoms, 90 k-points, bands at 151 k-points): 82 s on 16 vCPUs (AMD EPYC).", "Our DFT code, r²SCAN single point with density of states (18 atoms, 36 k-points, 288-point k-mesh for the density of states): 27 s on 16 vCPUs (AMD EPYC).", "Our DFT code, r²SCAN+SOC single point with density of states (18 atoms, 36 k-points, 288-point k-mesh for the density of states): 2.7 min on 16 vCPUs (AMD EPYC).", "Together these used 1.9 vCPU-hours."]}}